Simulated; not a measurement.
{"material": "amorphous Al₅₆Ti₃₈Si₆ oxide", "family": "amorphous high-κ oxides", "design": {"base": "Al", "second": "Ti", "second_percent": 38, "third": "Si", "third_percent": 6, "fourth": null, "fourth_percent": 0, "nitrogen": 0}, "nominal_atomic_percent": {"Al": 20.59, "O": 63.24, "Si": 2.21, "Ti": 13.97}, "method": "The learned potential PET-MAD-S 1.6 cooled 6 melts of about 99 atoms (starting temperature 3100 to 3600 K) at 68 to 79 K/ps, with its pressure corrected to DFT's, to 45% of their starting temperature, and then to 300 K in a few ps. r²SCAN+rVV10 then relaxed each glass's atoms and volume at 0 K. Springs kept the hot anions from pairing. So fast a quench leaves more disorder than a real glass has, and the composition may really crystallise or unmix. VASP then calculated the cells in r²SCAN+rVV10 at one k-point, without spin. A cell counts as relaxed if no force is over 0.15 eV/Å. A learned potential proposes how the ions follow a strain or a field, and directions in which it slides are pinned. That can leave one cell's modulus a fifth too high. The moduli are Voigt's averages, an upper bound. Neighbours are counted within 1.32 times the cation's usual distance to its three nearest anions, and their means are over the cations. The mean bond length averages each kind of bond's median. The formation energy is from the elements' crystals and molecules, whose runs had their own cutoff and k-meshes, with no correction. The electrons' responses are plain r²SCAN's. The spectrum is of independent electrons on a finer mesh, with the empty bands raised by HSE06's shift. Tauc's line is fitted where α is 30,000 to 200,000 per cm, and no gap is given where it ends well below the cells' lowest transitions. The index is at 633 nm, from ε∞ in a finite field, with that spectrum's dispersion.", "check_against_measurements": {"summary": "Against measurements on dense films and bulk glasses of oxides and oxynitrides, this method's mean error, and its root-mean-square error in a change, were: density 1% low and 5% (45 cases); Young's modulus 18% low and 21% (29 cases); index 1% high and 3% (34 cases); dielectric constant κ 3% low and 37% (76 cases); Tauc gap 13% low and 23% (31 cases, and 1 with no value). Over amorphous materials of all sorts, they were 1% high and 2% for 50 bond lengths, and 1% high and 13% for 53 coordination numbers. No formation energy or thermal conductivity was compared.", "properties": {"density": {"bar": "met", "least_change_taken_as_resolved": "12%"}, "Young's modulus": {"bar": "missed, with an error in a change of 21% (23% among films), against a bar of 11% and 64% for predicting no change", "least_change_taken_as_resolved": "26%"}, "refractive index": {"bar": "missed, with an error in a change of 4.1% among films, against a bar of 3.5% and 19% for predicting no change", "least_change_taken_as_resolved": "7%"}, "dielectric constant κ": {"bar": "missed, with an error in a change of 37% (45% among films), against a bar of 15% and 90% for predicting no change", "least_change_taken_as_resolved": "57%"}, "Tauc gap": {"bar": "missed, with an error in a change of 23%, against a bar of 9% and 39% for predicting no change", "least_change_taken_as_resolved": "26%"}, "mean bond length": {"bar": "missed, with an error in a change of 2.7% among films, against a bar of 2% and 22% for predicting no change", "least_change_taken_as_resolved": "4%"}, "mean coordination number": {"bar": "missed, with an error in a change of 13% (15% among films), against a bar of 10% and 69% for predicting no change", "least_change_taken_as_resolved": "17%"}}}, "density_g_per_cm3": {"mean": 3.485, "standard_error": 0.042, "cells": 6}, "youngs_modulus_gpa": {"mean": 143.537, "standard_error": 8.795, "cells": 6}, "refractive_index": {"mean": 1.976, "standard_error": 0.019, "cells": 4}, "static_dielectric_constant": {"mean": 13.701, "standard_error": 0.524, "cells": 4}, "tauc_gap_ev": {"mean": 4.237, "standard_error": 0.049, "cells": 4}, "mean_coordination": {"mean": 5.0, "standard_error": 0.062, "cells": 6}, "mean_bond_length_angstrom": {"mean": 1.858, "standard_error": 0.006, "cells": 6}, "formation_energy_ev_per_atom": {"mean": -3.23, "standard_error": 0.005, "cells": 6}, "reuss_lower_bound_on_youngs_modulus_gpa": 132.983, "neighbours": {"Al": {"O": {"number": 4.746, "median_distance_angstrom": 1.816}}, "O": {"Al": {"number": 1.544, "median_distance_angstrom": 1.816}, "Si": {"number": 0.139, "median_distance_angstrom": 1.629}, "Ti": {"number": 1.224, "median_distance_angstrom": 1.938}}, "Si": {"O": {"number": 4.0, "median_distance_angstrom": 1.629}}, "Ti": {"O": {"number": 5.53, "median_distance_angstrom": 1.938}}}, "spectrum": {"note": "Near and below the gap it includes the defect states that so fast a quench leaves.", "photon_energy_ev": [3.2, 3.7, 4.2, 4.7, 5.2, 5.7, 6.2, 6.7, 7.2], "epsilon_2": [0.0, 0.0, 0.04, 0.421, 1.61, 2.894, 3.296, 3.254, 3.173]}, "notes_on_the_results": {"remarks": ["HSE06's highest filled and lowest empty levels at Γ, which may be a defect's, lie 3.99, 4.21, 4.06, 4.26 eV apart in the cells. It puts the six levels on each side of the gap 1.27 eV further apart, on average, than r²SCAN does.", "Tauc's line is fitted to the cells' mean r²SCAN spectrum of independent electrons, raised by that much, where α is 30,000 to 200,000 cm⁻¹. α first reaches 10,000 cm⁻¹ at 4.40 eV and 100,000 cm⁻¹ at 4.95 eV.", "The cells' own indices are 2.029, 1.956, 1.945, 1.972, and those cells' mean density is 3.479 g/cm³."]}, "run_times": ["melt and quench on the learned potential PET-MAD-S 1.6 (with VASP's single points, to correct its pressure), 6 runs (98 to 103 atoms): 8,759 to 9,014 s each on 4 vCPUs (AMD EPYC).", "r²SCAN+rVV10 relaxation in VASP, 6 runs (98 to 103 atoms): 699 to 3,968 s each on 16 vCPUs (AMD EPYC, Intel Xeon).", "r²SCAN response to a field in VASP, 4 runs (98 atoms): 672 to 1,204 s each on 16 vCPUs (AMD EPYC, Intel Xeon).", "r²SCAN+rVV10 force constants in VASP, 4 runs (98 atoms): 483 to 634 s each on 16 vCPUs (AMD EPYC, Intel Xeon).", "r²SCAN+rVV10 elastic constants in VASP, 6 runs (98 to 103 atoms): 1,210 to 3,445 s each on 16 vCPUs (AMD EPYC).", "HSE06 levels in VASP, 4 runs (98 atoms): 116 to 221 s each on 16 vCPUs (AMD EPYC, Intel Xeon).", "r²SCAN optical spectrum in VASP, 4 runs (98 atoms): 561 to 776 s each on 16 vCPUs (AMD EPYC, Intel Xeon)."]}